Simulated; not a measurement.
{"material": "amorphous SiO₂/largely crystalline HfO₂ with an oxide layer of 50% Be and 50% P", "family": "dipole layers between amorphous silica and largely crystalline hafnia", "design": {"dopant": "Be", "codopant": "P", "share": 50}, "added_cations_1e14_per_cm2": {"Be": 3.63, "P": 3.63}, "method": "Learned potentials made this structure. NEP89 quenched the two films, and PET-MAD relaxed them, and then, with every mass set to 25 u, melted the middle of the stack at 5000 K, held it at 3200 K for 4.5 ps, cooled it to 1400 K in 9 ps and then to 100 K, and relaxed it. r²SCAN at 500 eV (PAW, Γ point, dipole correction) then relaxed it for up to 12 steps, towards 0.12 eV/Å. Atoms tagged 0 stayed where the potentials put them, and those tagged 2 moved as one body. The undoped stacks' and crystalline oxides' values were calculated beforehand in the DFT code, with the same PAW files. A threshold shift is the vacuum step of a blank, which is the same stack with a layer of HfO₂, less this stack's. In trials with P alone, no chain of bonds joined the silica to the hafnia in 3 of 16 cells. The shift of such a cell is that of two separate faces with the oxide between them, and not of a bonded gate stack.", "check_against_measurements": "This method missed its check: for six elements, differences between mean shifts were 0.32 V off, where 0.25 was allowed and predicting no change gives 0.44. That supports a large change's direction, and not its size. The other quantities are unchecked. No measured shift was compared for Be. No measured shift was compared for P.", "limits": "There is no silicon channel, gate metal or fixed charge, and the layer was put at the interface by hand. The potentials have no explicit long-range electrostatics. PET-MAD's energies favour large dipoles more than r²SCAN's do, so it probably exaggerates differences between layers. The slab's free faces can set its gap. The melt's height is fixed by an assumed volume for each oxide, which the added thickness mostly repeats.", "note": "This is one small glass. Its step scatters from glass to glass by 0.6 to 1.2 V, depending on the layer, so only the mean of many is a prediction. A state's shares are as the DFT code divides it among the atoms, and another division would give other shares.", "zero_of_the_shifts": "The blank only adds HfO₂ to HfO₂, which should shift nothing, yet its vacuum step lies 0.26 ± 0.05 V from that of the stack with no layer, for an unknown cause. So the zero of these shifts is unsure by about that much, and those from the blank were mostly more negative than the measured ones. This layer's mean shift is negative from the blank and positive from the stack with no layer, so the calculation doesn't show which way it moves a threshold.", "threshold_shift_of_all_cells_V": {"mean": -0.254, "standard_error": 0.106, "cells": 126, "mean_from_the_stack_with_no_layer": 0.026}, "r2SCAN": {"vacuum_step_hafnia_less_silica_eV": -1.23, "slab_gap_eV": 4.283, "highest_filled_state_shares": {"O": 0.94, "Si": 0.0, "Hf": 0.04, "Be": 0.02, "P": 0.0}, "lowest_empty_state_shares": {"O": 0.39, "Si": 0.0, "Hf": 0.61, "Be": 0.0, "P": 0.0}, "threshold_shift_V": -0.06, "largest_force_left_eV_per_angstrom": 0.182, "dopants": {"Be": {"effective_coordination_number": 3.27, "oxygen_bond_angstrom": 1.6, "share_of_its_oxygens_on_Si": 0.36, "share_of_its_oxygens_on_Hf": 0.5}, "P": {"effective_coordination_number": 3.95, "oxygen_bond_angstrom": 1.54, "share_of_its_oxygens_on_Si": 0.19, "share_of_its_oxygens_on_Hf": 0.69}}, "Si_O_Si_bridges": 44, "oxygens_on_one_Si": 8, "O_O_bonds": 0}, "structure_from_the_learned_potentials": {"cell_angstrom": [10.5, 10.5, 29.0], "elements": "O Si O Si O O O Si Si Si Si O O O O O O O Si O O O O O O O O Si Si O O O Si Si Si Si O O O O O Si O Si Si O O Si O O O Si Si Si O O Si O O O O O O O O O O Si Si O O Si O O O Hf Hf O O O O Hf Hf O O Hf O O O Hf Hf O Hf O O O O O O Hf Hf Hf O Hf Hf O O O O O O O O O Hf Hf Hf O O O O Hf Hf O O O Hf O O Hf O Hf Hf O Hf O O O O Hf O O O O Be Be O O Be P O O O P O O Be O O O O P P O O O", "tags": "0001110010001000011100110010001011000011000011100001111111001111101111101221112211222212211111211122221112111111111222212222221111212121221222221111111111111111111111", "positions_angstrom": [[5.39, 8.342, 5.803], [2.246, 3.444, 5.887], [2.34, 6.485, 7.871], [3.763, 8.015, 11.195], [9.86, 5.442, 11.228], [7.776, 6.573, 12.587], [1.194, 2.421, 5.169], [0.856, 8.887, 6.386], [7.612, 3.605, 9.831], [4.861, 2.137, 6.502], [2.404, 6.354, 6.242], [0.125, 1.775, 7.495], [9.971, 9.209, 10.221], [1.341, 10.381, 5.948], [5.27, 7.155, 8.119], [6.27, 3.005, 6.514], [5.158, 4.375, 8.362], [3.718, 3.296, 10.36], [1.396, 1.651, 11.195], [3.812, 5.903, 14.759], [3.773, 2.955, 5.595], [7.704, 4.504, 8.397], [2.865, 0.114, 14.294], [3.546, 4.429, 12.709], [3.962, 6.274, 5.873], [1.108, 8.76, 7.983], [2.54, 7.948, 10.114], [6.443, 4.4, 7.366], [5.823, 9.786, 6.417], [7.312, 9.922, 5.828], [7.716, 10.363, 10.562], [1.628, 7.661, 5.647], [8.584, 5.209, 12.195], [7.692, 10.162, 12.303], [0.986, 2.712, 8.475], [5.941, 8.342, 8.974], [6.418, 5.698, 6.374], [5.719, 9.681, 8.046], [3.826, 9.216, 12.239], [3.61, 6.773, 12.293], [4.353, 1.982, 8.053], [0.433, 1.247, 5.991], [5.031, 0.62, 5.943], [8.786, 10.09, 6.381], [2.647, 10.134, 12.814], [5.166, 8.177, 10.392], [6.757, 9.019, 12.916], [1.553, 7.498, 8.885], [9.752, 8.802, 6.118], [9.444, 0.815, 5.529], [1.853, 4.984, 5.552], [2.708, 4.037, 11.355], [0.381, 5.236, 10.04], [7.164, 7.617, 13.654], [0.038, 0.894, 11.563], [6.219, 2.666, 9.873], [10.407, 9.782, 11.718], [8.636, 2.418, 10.11], [0.121, 3.906, 9.122], [8.699, 10.322, 7.996], [7.566, 8.231, 9.189], [7.506, 4.517, 11.174], [7.441, 1.214, 12.468], [0.25, 6.647, 9.267], [1.593, 1.766, 9.607], [2.088, 3.343, 7.486], [1.946, 5.215, 10.563], [8.567, 9.51, 9.411], [4.793, 3.042, 9.199], [9.27, 4.526, 13.487], [9.151, 9.545, 12.685], [5.295, 6.881, 6.517], [5.188, 2.542, 18.161], [7.712, 0.573, 23.826], [7.384, 9.323, 22.013], [4.776, 5.853, 19.632], [9.891, 9.173, 19.761], [3.59, 7.779, 19.924], [10.153, 0.578, 23.776], [4.855, 9.33, 21.817], [8.058, 9.811, 19.132], [5.348, 6.411, 16.21], [1.022, 4.073, 22.302], [2.461, 4.072, 23.828], [4.902, 7.578, 23.775], [8.858, 5.823, 23.402], [0.718, 4.052, 20.152], [7.712, 4.073, 23.831], [2.135, 2.323, 22.014], [9.991, 2.464, 19.584], [0.392, 4.589, 14.745], [4.704, 1.43, 15.922], [7.087, 3.78, 18.466], [8.118, 2.01, 19.129], [2.462, 0.572, 23.828], [3.569, 6.104, 17.783], [0.673, 9.046, 18.298], [0.857, 7.583, 20.247], [7.384, 2.324, 22.015], [3.606, 5.822, 23.403], [3.607, 9.322, 23.402], [6.272, 4.075, 22.303], [5.76, 8.008, 17.192], [10.119, 5.874, 19.726], [2.275, 7.654, 18.448], [2.134, 9.323, 22.014], [3.58, 4.222, 19.667], [5.969, 0.794, 20.18], [10.423, 0.717, 17.15], [6.135, 4.131, 20.197], [6.848, 2.798, 16.557], [2.51, 2.19, 18.746], [1.871, 4.339, 16.119], [6.07, 5.507, 18.048], [4.227, 2.018, 19.864], [1.021, 0.573, 22.303], [8.858, 2.324, 23.404], [10.153, 4.078, 23.772], [10.107, 2.33, 21.818], [8.886, 4.444, 19.033], [7.713, 7.573, 23.827], [1.022, 7.573, 22.3], [8.857, 9.323, 23.402], [2.462, 7.572, 23.826], [10.106, 9.332, 21.816], [10.106, 5.832, 21.817], [7.161, 8.095, 18.592], [2.982, 9.268, 17.497], [2.038, 1.481, 16.367], [2.158, 4.249, 18.09], [2.134, 5.822, 22.013], [1.921, 0.23, 18.244], [6.272, 7.573, 22.302], [0.408, 0.624, 19.975], [6.271, 0.573, 22.301], [1.008, 5.938, 18.286], [7.385, 5.822, 22.016], [10.153, 7.578, 23.773], [6.159, 7.41, 20.158], [3.607, 2.322, 23.404], [4.857, 2.329, 21.819], [4.902, 4.077, 23.775], [4.903, 0.575, 23.774], [4.856, 5.832, 21.818], [7.13, 0.666, 19.057], [3.9, 9.246, 20.479], [5.864, 7.224, 14.458], [8.399, 7.731, 14.796], [7.791, 1.487, 10.969], [0.527, 1.939, 16.496], [9.885, 5.937, 15.8], [6.436, 0.493, 17.546], [7.368, 5.701, 15.901], [3.166, 5.787, 13.418], [1.256, 9.278, 12.449], [2.664, 0.876, 11.773], [3.285, 0.972, 15.434], [1.466, 3.121, 11.871], [1.634, 5.749, 13.563], [8.593, 7.407, 17.265], [8.823, 7.42, 19.753], [5.806, 1.723, 16.924], [8.544, 6.672, 15.935], [0.007, 2.564, 15.22], [0.355, 3.003, 17.688], [3.328, 0.099, 19.881]]}, "structure_after_r2SCAN": {"cell_angstrom": [10.5, 10.5, 29.0], "elements": "O Si O Si O O O Si Si Si Si O O O O O O O Si O O O O O O O O Si Si O O O Si Si Si Si O O O O O Si O Si Si O O Si O O O Si Si Si O O Si O O O O O O O O O O Si Si O O Si O O O Hf Hf O O O O Hf Hf O O Hf O O O Hf Hf O Hf O O O O O O Hf Hf Hf O Hf Hf O O O O O O O O O Hf Hf Hf O O O O Hf Hf O O O Hf O O Hf O Hf Hf O Hf O O O O Hf O O O O Be Be O O Be P O O O P O O Be O O O O P P O O O", "tags": "0001110010001000011100110010001011000011000011100001111111001111101111101221112211222212211111211122221112111111111222212222221111212121221222221111111111111111111111", "positions_angstrom": [[5.39, 8.342, 5.803], [2.246, 3.444, 5.887], [2.34, 6.485, 7.871], [3.726, 8.035, 11.173], [9.882, 5.344, 11.219], [7.989, 6.942, 12.25], [1.194, 2.421, 5.169], [0.856, 8.887, 6.386], [7.616, 3.692, 9.839], [4.861, 2.137, 6.502], [2.404, 6.354, 6.242], [0.125, 1.775, 7.495], [9.837, 9.189, 10.243], [1.341, 10.381, 5.948], [5.27, 7.155, 8.119], [6.27, 3.005, 6.514], [5.158, 4.375, 8.362], [3.785, 3.26, 10.411], [1.378, 1.598, 11.155], [3.506, 6.13, 14.647], [3.773, 2.955, 5.595], [7.704, 4.504, 8.397], [2.379, 0.04, 14.272], [3.441, 4.431, 12.758], [3.962, 6.274, 5.873], [1.108, 8.76, 7.983], [2.528, 8.003, 10.079], [6.443, 4.4, 7.366], [5.823, 9.786, 6.417], [7.312, 9.922, 5.828], [7.585, 10.43, 10.48], [1.628, 7.661, 5.647], [8.5, 5.41, 12.04], [7.492, 10.312, 12.231], [0.986, 2.712, 8.475], [5.941, 8.342, 8.974], [6.418, 5.698, 6.374], [5.719, 9.681, 8.046], [3.667, 9.111, 12.355], [3.524, 6.691, 12.113], [4.353, 1.982, 8.053], [0.433, 1.247, 5.991], [5.031, 0.62, 5.943], [8.786, 10.09, 6.381], [2.425, 10.029, 12.796], [5.133, 8.256, 10.39], [6.58, 9.127, 12.821], [1.553, 7.498, 8.885], [9.752, 8.802, 6.118], [9.444, 0.815, 5.529], [1.853, 4.984, 5.552], [2.711, 3.974, 11.355], [0.406, 5.216, 10.034], [7.095, 7.687, 13.369], [-0.014, 0.907, 11.478], [6.253, 2.654, 9.87], [10.238, 9.822, 11.706], [8.597, 2.514, 10.226], [0.121, 3.906, 9.122], [8.699, 10.322, 7.996], [7.548, 8.218, 9.176], [7.388, 4.754, 11.042], [7.097, 1.332, 12.328], [0.264, 6.642, 9.294], [1.64, 1.775, 9.582], [2.088, 3.343, 7.486], [1.971, 5.138, 10.522], [8.486, 9.538, 9.406], [4.808, 3.032, 9.202], [8.911, 4.75, 13.426], [8.966, 9.779, 12.685], [5.295, 6.881, 6.517], [4.41, 2.802, 17.888], [6.898, 0.792, 23.537], [6.57, 9.542, 21.724], [4.027, 6.044, 19.366], [9.108, 9.392, 19.48], [2.786, 8.0, 19.73], [9.339, 0.797, 23.486], [4.041, 9.548, 21.528], [7.27, 9.958, 18.765], [5.239, 6.434, 15.722], [0.208, 4.292, 22.013], [1.647, 4.29, 23.539], [4.088, 7.796, 23.486], [8.044, 6.042, 23.113], [-0.054, 4.261, 19.866], [6.898, 4.292, 23.541], [1.321, 2.542, 21.725], [9.281, 2.627, 19.186], [0.094, 4.753, 14.564], [3.924, 1.749, 15.641], [6.364, 3.968, 18.212], [7.374, 2.19, 18.839], [1.648, 0.791, 23.539], [2.772, 6.258, 17.755], [-0.095, 9.29, 18.016], [0.055, 7.809, 19.946], [6.57, 2.543, 21.726], [2.792, 6.041, 23.114], [2.793, 9.54, 23.112], [5.458, 4.293, 22.014], [5.523, 8.121, 16.532], [9.331, 6.081, 19.42], [1.506, 7.842, 18.238], [1.32, 9.542, 21.724], [2.859, 4.356, 19.521], [5.206, 1.01, 19.87], [9.6, 1.206, 17.192], [5.394, 4.369, 19.904], [6.046, 3.106, 16.252], [1.706, 2.396, 18.504], [1.502, 4.411, 15.918], [5.427, 5.76, 17.749], [3.459, 2.235, 19.595], [0.207, 0.792, 22.013], [8.044, 2.542, 23.114], [9.339, 4.297, 23.483], [9.293, 2.549, 21.529], [8.147, 4.621, 18.743], [6.899, 7.792, 23.538], [0.208, 7.792, 22.011], [8.043, 9.542, 23.113], [1.648, 7.79, 23.537], [9.292, 9.551, 21.527], [9.291, 6.051, 21.527], [6.508, 8.166, 18.297], [2.276, 9.454, 17.318], [1.244, 1.516, 16.158], [1.494, 4.493, 17.94], [1.32, 6.04, 21.724], [1.188, 0.405, 18.062], [5.457, 7.792, 22.013], [-0.345, 0.801, 19.766], [5.457, 0.791, 22.012], [0.258, 6.131, 18.038], [6.57, 6.041, 21.727], [9.339, 7.797, 23.484], [5.342, 7.656, 19.803], [2.793, 2.541, 23.115], [4.043, 2.548, 21.53], [4.088, 4.296, 23.486], [4.089, 0.793, 23.485], [4.041, 6.05, 21.529], [6.355, 0.849, 18.735], [3.133, 9.456, 20.21], [5.837, 6.862, 13.858], [8.068, 7.866, 14.724], [7.465, 1.619, 10.833], [-0.157, 2.239, 16.327], [9.715, 6.212, 15.597], [5.669, 0.778, 17.22], [7.223, 5.715, 15.783], [2.966, 5.835, 13.279], [1.055, 9.187, 12.375], [2.591, 0.734, 11.718], [2.578, 1.078, 15.306], [1.486, 3.046, 11.871], [1.437, 5.791, 13.335], [8.256, 7.444, 17.205], [8.018, 7.637, 19.624], [5.027, 2.015, 16.638], [8.315, 6.787, 15.826], [-0.568, 2.768, 14.974], [-0.327, 3.44, 17.358], [2.564, 0.316, 19.648]]}, "run_times": ["melt and quench of 2 cells with the learned potential PET-MAD, 64 runs (166 atoms): 2,256 to 5,092 s each on 4 vCPUs (AMD EPYC, Intel Xeon).", "r²SCAN relaxation, 126 runs (166 atoms): 120 to 810 s each on 16 vCPUs (AMD EPYC, Intel Xeon).", "HSE06 single point, 4 runs (166 atoms): 592 to 668 s each on 16 vCPUs (AMD EPYC, Intel Xeon)."]}